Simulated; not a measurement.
{"formula": "Zn3Ga3Sn", "space_group": "P6_3/mmc", "property": "Mössbauer parameters", "of": {"nucleus": "119Sn"}, "method": {"name": "r²SCAN", "program": "dft", "known_error": "In our tests its isomer shifts missed 27 measured ones by 0.12 mm/s on average, and its splittings were typically a quarter off, and too large for tin(II)."}, "notes": ["The parameters are for atoms at rest. Velocities are for the γ ray of 23.87 keV. The splitting has the sign of eQVzz, for the excited level's tabulated quadrupole moment Q of −132 mb (Stone, IAEA, INDC(NDS)-0833, 2021).", "The isomer shift is against CaSnO₃ or SnO₂, from the density at the nucleus by a straight line that is fitted to the measured shifts of 27 sites. How well it ranks similar crystals hasn't been tested.", "Spin–orbit coupling is left out, which can move the gradients at and beside Sn. In our tests it moved some heavy elements' by next to nothing, and Bi's in Bi₂Se₃ by over half.", "The remaining notes are on the crystal's structure and ground state.", "r²SCAN puts grey tin, the reference for Sn, about 0.1 eV per atom too far below white tin, the metal (against the real difference in Mehl et al., arXiv:2010.07168). So a metal's formation energy can be about 0.1 eV too high for each Sn atom, as our fit to measured intermetallics also finds, with a wide scatter. That changes its energy above the hull only where elemental Sn is a competing phase."], "caution": "Some of these results are doubtful; see the notes after them.", "structure": {"cell": {"a": 7.844, "c": 4.848}, "sites": [["Zn", "6h", 0.5452, 0.0904, 0.25], ["Ga", "6h", 0.8865, 0.773, 0.25], ["Sn", "2c", "1/3", "2/3", 0.25]], "relaxed_in": "r²SCAN", "starting_structure": "a calculated one from the Alexandria database"}, "values": {"sites": {"Sn": {"isomer_shift_mm_per_s": 2.52, "quadrupole_splitting_mm_per_s": 0.14}}}, "ground_state": {"method": "r²SCAN", "program": "dft", "energy_above_hull_meV_per_atom": 129, "magnetic_order": "none"}, "notes_on_the_results": {"notes": ["At Sn, a coarser mesh of k-points changes the quadrupole splitting by 0.05 mm/s.", "So its gradient, in 10²¹ V/m², isn't given as a value: Vzz = −1.72 along c and η = 0.", "By Löwdin's projections, Sn's valence shell holds 1.80 s and 3.14 p electrons, of which the p orbital along the axis of Vzz holds 1.13 electrons, and the two across it 1.00 each on average. These counts move charge from anions to cations, so they compare only between sites with like neighbours, and to about 0.03 electron. In our tests an imbalance of under 0.2 electron followed the gradient poorly. In a few test crystals an s electron was worth about +3.6 mm/s of shift, and a p electron −0.4."]}, "run_times": {"this_property": ["r²SCAN single point with electric field gradients (14 atoms, 832 k-points): 17 s on 16 vCPUs (Intel Xeon).", "r²SCAN single point with electric field gradients (14 atoms, 490 k-points): 25 s on 4 vCPUs (AMD EPYC).", "r²SCAN single point (14 atoms, 490 k-points): 33 s on 4 vCPUs (AMD EPYC).", "Together these used 8.4 vCPU-minutes."]}}